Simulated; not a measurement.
{"formula": "InNpCl5", "space_group": "C2/c", "property": "relaxed structure and formation energy", "method": {"name": "r²SCAN+U (U = 1 eV on Np)", "program": "dft", "known_error": "On 18 oxides and halides of Np and Pu in our tests, each left out of the fit of its elements' energies, it missed measured formation enthalpies by 0.04 eV per atom on average, but, partly against estimated enthalpies, it put some halides 0.05 to 0.27 too low."}, "notes": ["A learned potential took the relaxation's first steps, and DFT finished it. No distortion of lower symmetry was looked for, except any that an order of spins or orbitals brings, so the crystal may be unstable against one.", "The values with spin–orbit coupling rest on a further run, with no atom moved and the spins started along c. All the others leave it out.", "The hull is built from a list of measured and predicted phases of these elements, in the same method. Most of those were relaxed by a learned potential and then loosely by DFT, which in a few left the potential's cell as it was.", "The energies of the metals with a U, and of O₂, F₂ and Cl₂, each have a shift that is fitted to measured formation enthalpies.", "In our tests on halides, partly against estimated enthalpies, the method favoured trivalent Np too much, by up to 0.25 eV per atom, which bears on the energy above the hull.", "A label such as Cl1 counts that element's sites, in the structure's order.", "The formation energy is relative to tetragonal In, Np's fitted energy and Cl₂'s fitted energy.", "Our list of phases has no other structure of this formula, so none was compared.", "The moments on neptunium are the spins alone, without the orbital moment, which opposes the spin and is usually as large or larger. The real moments on neptunium, and their order, may be quite different, or they may vanish.", "Neptunium has no stable isotope, so this crystal is radioactive.", "The formation energy isn't corrected for spin–orbit coupling.", "In our tests on NpO₂ and PuO₂, the gap in r²SCAN+U was 0.9 to 1.4 eV too narrow (against the measured gaps in McCleskey et al., J. Appl. Phys. 113, 013515, 2013).", "r²SCAN+U can choose the wrong magnetic order, or give one to a crystal that really has none."], "caution": "Some of these results are doubtful; see the notes after them.", "structure": {"cell": {"a": 11.881, "b": 8.426, "c": 10.548, "beta": 113.6}, "sites": [["In", "4e", 0, 0.4782, 0.25], ["Np", "4a", 0, 0, 0], ["Cl", "4e", 0, 0.0802, 0.25], ["Cl", "8f", 0.0799, 0.2857, 0.9957], ["Cl", "8f", 0.2193, 0.1048, 0.6227]], "relaxed_in": "r²SCAN+U (U = 1 eV on Np)", "before_relaxation": {"source": "a calculated one from the Alexandria database", "space_group": "C2/c", "cell": {"a": 12.246, "b": 8.739, "c": 10.5, "beta": 114.19}, "sites": [["In", "4e", 0, 0.4736, 0.25], ["Np", "4a", 0, 0, 0], ["Cl", "4e", 0, 0.0825, 0.25], ["Cl", "8f", 0.0581, 0.2828, 0.9828], ["Cl", "8f", 0.2204, 0.0752, 0.6228]]}}, "values": {"formation_energy_eV_per_atom": -1.745, "energy_above_hull_meV_per_atom": 197, "band_gap_eV": 1.4, "gap_is_direct": false, "least_direct_gap_eV": 1.43, "density_g_per_cm3": 3.63, "volume_Å3_per_atom": 34.56, "magnetic_order": "ferromagnetic", "kind_of_order_is_decided_in_this_method": false, "net_moment_μB_per_formula_unit": 3.0, "band_gap_with_spin_orbit_eV": 1.37, "dimensions_of_bonding": 3, "is_polar": false, "nearest_neighbours_Å": {"Np–Cl": 2.56, "In–Cl": 3.1}, "neighbours": {"In": "7 Cl at 3.10 to 3.57 Å", "Np": "6 Cl (2 at 2.56, 2 at 2.60 and 2 at 2.72 Å) [NpCl₆ octahedron, angles 86 to 94°]", "Cl1": "2 Np at 2.72 Å (151° apart) and 1 In at 3.35 Å", "Cl2": "1 Np at 2.60 Å and 2 In at 3.10 and 3.57 Å", "Cl3": "1 Np at 2.56 Å and 1 In at 3.14 Å"}, "lowest_mixture_of_other_formulas": [{"formula": "NpCl3", "space_group": "P6_3/m", "share_of_atoms": 0.571, "formation_energy_eV_per_atom": -2.461, "structure_is_from": "the Materials Project"}, {"formula": "In2Cl3", "space_group": "P2_12_12_1", "share_of_atoms": 0.238, "formation_energy_eV_per_atom": -1.146, "structure_is_by_analogy": true}, {"formula": "InCl3", "space_group": "C2/m", "share_of_atoms": 0.191, "formation_energy_eV_per_atom": -1.381, "structure_is_by_analogy": true}], "energy_above_that_mixture_meV_per_atom": 197}, "notes_on_the_results": {"notes": ["The lowest orders that were compared lie within 1 meV per magnetic atom of each other, so in this method the crystal would order only below about 10 K, if at all, unless other pairs of spins couple more strongly.", "Through its 7 Cl, In shares edges with 2 In and 2 Np, and corners with 4 Np. Through its 6 Cl, Np shares edges with 2 In, and corners with 4 In and 2 Np (Np–Cl–Np 151°).", "The magnetic order is undecided, since the lowest states are too close to rank with confidence.", "The gap depends on the order: in r²SCAN+U and on the same k-points, another state, with opposed spins and no net moment, has a gap that is 0.16 eV wider.", "Occupations of the f shells' natural orbitals, out of 1 for each spin, with U = 1 eV on Np: Np, majority 1.00 × 3, 0.20, 0.17, 0.10, 0.00 and minority 0.12, 0.11, 0.07, 0.03, 0.02 × 2, 0.00. These 5f orbitals are found without spin–orbit coupling, which would mix them, so the real states are combinations of them.", "The electrons with a U may settle in several states, and this is the lowest that a search found in this cell.", "The band gap is indirect, from the zone-boundary point k = (1, 0, 0) to the zone-boundary point k = (0.5, 0.5, 0). Both edges of the gap belong to the majority spin. The least direct gap within one spin lies at the zone-boundary point k = (1, 0, 0). Here k is in the reciprocal axes of the conventional cell."]}, "run_times": {"relaxation_and_ground_state": ["The learned potential PET-OMat, first guess at the structure, which DFT may not use (14 atoms): 7 s on 4 vCPUs (AMD EPYC).", "r²SCAN+U single point, 9 runs (14 atoms): from 42 s (15 k-points, spin-polarised, light settings) to 1.9 min (30 k-points, spin-polarised, light settings) on 4 vCPUs (Intel Xeon), summing to 12 min.", "r²SCAN+U single point, 6 runs (spin-polarised, light settings): from 21 s (14 atoms, 30 k-points) to 2.3 min (28 atoms, 15 k-points) on 16 vCPUs, summing to 6.6 min.", "r²SCAN+U search for the lowest filling of the orbitals, 2 runs (14 atoms, 9 k-points, spin-polarised, light settings): 49 to 53 s each on 4 vCPUs (Intel Xeon).", "r²SCAN+U relaxation, 3 runs (14 atoms, spin-polarised): from 3.0 min (75 k-points, 2 steps) to 8.3 min (18 k-points, 23 steps) on 16 vCPUs (Intel Xeon), summing to 15 min.", "r²SCAN+U single point with band energies, 3 runs (14 atoms, spin-polarised): from 19 s (16 k-points, bands at 12 k-points) to 63 s (75 k-points, bands at 44 k-points) on 16 vCPUs (Intel Xeon), summing to 2.0 min.", "r²SCAN+U+SOC single point with band energies (14 atoms, 16 k-points, bands at 12 k-points): 4.0 min on 16 vCPUs (Intel Xeon).", "Together these used 8.2 vCPU-hours."]}}